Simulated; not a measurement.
{"formula": "CaSeO3", "space_group": "P2_1/c", "property": "Bader charges", "method": {"name": "r²SCAN+rVV10, with Bader's analysis of the density", "program": "our DFT code", "known_error": "In our tests on over 100 crystals, our DFT code's and VASP's mean charges of an element differed by 0.01 e in the median, and by about 0.3 e at most, in perchlorates, where our DFT code's match a calculation with all the electrons."}, "notes": ["A Bader charge is not an oxidation state: in a salt it's usually smaller, and in an alloy it also counts how the atoms share the space.", "Our own script averages the atoms' charges, and gives any maximum of the density on a bond between two like atoms of a non-metal or metalloid to those atoms.", "The remaining notes are on the crystal's structure and ground state.", "A crystal with this formula and space group has been made, but this one began from another, predicted structure, and needn't have the same arrangement of atoms.", "The gap in r²SCAN+rVV10 is typically 20 to 30% too narrow, by our tests."], "structure": {"cell": {"a": 6.287, "b": 6.371, "c": 8.251, "beta": 101.25}, "sites": [["Ca", "4e", 0.0617, 0.1574, 0.2021], ["Se", "4e", 0.3189, 0.6593, 0.0987], ["O", "4e", 0.0952, 0.6761, 0.5817], ["O", "4e", 0.2399, 0.0254, 0.7241], ["O", "4e", 0.2611, 0.5565, 0.9071]], "relaxed_in": "r²SCAN+rVV10", "starting_structure": "a calculated one from the Alexandria database"}, "values": {"mean_charges_e": {"Ca": 1.64, "Se": 2.06, "O": -1.23}, "mean_basin_volumes_Å3": {"Ca": 12.3, "Se": 16.9, "O": 16.3}}, "ground_state": {"method": "r²SCAN+rVV10", "program": "our DFT code", "energy_above_hull_meV_per_atom": 57, "magnetic_order": "none"}, "notes_on_the_results": {"notes": ["The basins leave out 4% of the cell, where the density is under 0.001 electrons per bohr³.", "The remaining notes are on the crystal's structure and ground state.", "The crystal lies 57 meV per atom above another structure of this formula, one from the Materials Project in space group P2_1/c too but with its atoms arranged differently."]}, "run_times": {"this_property": ["Our DFT code, r²SCAN+rVV10 single point with Bader charges (20 atoms, 120 k-points): 19 s on 16 vCPUs (AMD EPYC)."]}}